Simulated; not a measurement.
{"formula": "Ag2ZnSnS4", "space_group": "I-4", "property": "point defect", "of": {"defect": "Ag on Zn's site"}, "method": {"name": "HSE06 supercell at one k-point, with the atoms held where r²SCAN left them after a search in PBEsol, and corrected for its size", "program": "VASP 6.6.1, with our DFT code for the band gap and the permittivities, and pydefect 0.10.1 for the correction"}, "notes": ["Charges from +3 to −3 were calculated, in a supercell of 48 atoms whose images lie 10.7 Å apart. There, at one mean-value k-point, away from Γ, VASP relaxed 21 defect structures with PBEsol, and then, with r²SCAN, the best at each charge that the defect held. A relaxation stops, often at its first step in the second functional, once it is predicted to gain under 4 meV more in the first or 8 meV in the second, and that gain is counted. One that runs out of steps may have up to 50 meV left. The size correction (after Kumagai and Oba) uses a static permittivity of 9.5 to 9.9 by axis.", "Where Ag has a partly filled d or f shell, its levels are less sure, since its structures and spins come from semilocal functionals, and a hybrid too can misplace such a shell.", "Only the nearest neighbours are listed, so longer bonds may be left out.", "The remaining notes are on the crystal's structure and ground state.", "r²SCAN puts Cu's and Ag's filled d levels too high, so such a compound's gap is typically 0.6 to 1.1 eV too narrow, and can close."], "structure": {"cell": {"a": 5.818, "c": 10.861}, "sites": [["Ag", "2a", 0, 0, 0], ["Ag", "2c", 0, 0.5, 0.25], ["Zn", "2b", 0, 0, 0.5], ["Sn", "2d", 0, 0.5, 0.75], ["S", "8g", 0.2238, 0.2448, 0.6213]], "relaxed_in": "r²SCAN", "starting_structure": "a calculated one from the Alexandria database"}, "values": {"host_band_gap_eV": 1.63, "stable_charges": [0, -1], "transition_levels": [{"charges": "0/-1", "above_valence_band_eV": 0.38, "below_conduction_band_eV": 1.25}]}, "ground_state": {"method": "r²SCAN", "program": "our DFT code", "energy_above_hull_meV_per_atom": 0, "magnetic_order": "none"}, "notes_on_the_results": {"notes": ["VASP then ran HSE06 on four of the defect's structures and on the perfect cell, with the atoms held. Those are the states that were stable in r²SCAN or might become so, with any other spin that lay lowest in PBEsol but that neither of the two could hold, and the hybrid hasn't tested any other charge. The valence-band top is the perfect cell's highest level, moved by r²SCAN's step from its k-point to the true top, and the gap of 1.6 eV is HSE06's by our DFT code. These values leave out spin–orbit coupling, which hardly changes the ground state's gap.", "As the Fermi level rises through the gap, the defect's charge goes from 0 to −1. (0/−1) lies 0.38 eV above the valence-band top and 1.25 eV below the conduction-band bottom. No positive state was found to be stable in the gap (though the crossing (+1/0) lies only 0.02 eV inside the valence band).", "Counting from the valence-band top, the study from r²SCAN's energies, in the same gap, has (0/−1) at 0.68 eV.", "At a charge of −1, it has 4 S at 2.50 Å, where Zn had 4 S at 2.34 Å. At a charge of 0, with one unpaired electron and 45% of the atoms' spin on three S and one Ag, it has 4 S at 2.48 to 2.52 Å, where Zn had 4 S at 2.34 Å."], "on_the_method": {"known_error": "This sort of defect wasn't checked systematically, but donors' levels deeper than 0.1 eV were 0.3 eV from measured ones on average, and anion vacancies' 0.5 eV."}}, "run_times": {"this_property": ["Our DFT code, r²SCAN single point (8 atoms, 4×4×4 k-mesh): 9 s on 4 vCPUs (AMD EPYC).", "Our DFT code, HSE06 single point with band energies (8 atoms, 75 k-points, bands at 1 k-point): 49 s on 16 vCPUs (AMD EPYC).", "Our DFT code, r²SCAN single point with band energies (8 atoms, 5×5×5 k-mesh, bands at 4 k-points): 9 s on 4 vCPUs (AMD EPYC).", "Our DFT code, r²SCAN DFPT Γ-point phonons, permittivity and Born charges with their ground state (8 atoms, 128 k-points, 432-point k-mesh for the density and further k-points of its own for the field's response): 92 s on 16 vCPUs (AMD EPYC).", "pydefect, finite-size charge corrections, 30 runs: 2 to 4 s each on 4 vCPUs, summing to 73 s.", "Its runs, timed or not, include those on the perfect crystal, and the semilocal search for the defect's structures."]}}